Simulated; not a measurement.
{"formula": "ZnAs", "space_group": "P-1", "property": "lattice thermal conductivity", "of": {"temperature_K": 300}, "method": {"name": "the phonons' Boltzmann equation with three-phonon, four-phonon and isotope scattering but none by electrons, and wave-like tunnelling between branches, on forces from r²SCAN", "program": "The DFT code, phono3py 4.13 and FourPhonon 1.3, with our own scripts for the force constants", "known_error": "In our test of r²SCAN near 300 K on 44 crystals that are bonded in three dimensions, it lay typically 13% above single crystals' measured values and 50% above polycrystals', and one in ten was off by a factor of 2. None of those was a metal or a magnet, or held hydrogen."}, "notes": ["The conductivity is a mean over directions, for the perfect lattice as it is at 0 K, whether or not that survives to this temperature.", "The force constants were fitted to the forces in 250 randomly displaced supercells, without the long-range forces of Born charges, which need a gap.", "In r²SCAN the crystal has no gap, or one of under 0.1 eV. Heat that electrons carry, which is most of a good metal's, is left out, and so is their scattering of phonons. In our test, InAs, InSb and black phosphorus, whose calculated gaps are under 0.1 eV, came within 13% of their measured conductivities. Cu, TiC and θ-TaN came within 15% of the lattice's part in published calculations that have that scattering, but W was 4 times as high. Al was about 2 to 3.5 times as high as published even without it. TiN, HfN, TaC and NbC, which were checked for their high values, were 4 to 9 times as high as published lattice parts.", "The strongest bonds set the cubic forces' share, which says little of a loosely held atom.", "The carriers' medians are weighted by the heat that each mode carries, and that of the free path needn't be the product of the other two. These medians follow whichever modes still carry the heat, so more scattering can raise them.", "The carriers' speed along a direction is only its part that way, and the figures that name no direction are of the mean.", "Branches are counted from the lowest at each wavevector.", "The phonons' mesh has 3,757 wavevectors, and a listed mode's share of the heat is that of all its equivalent wavevectors together. The modes nearest Γ also stand for the longer waves that the mesh misses, so their shares, and those of the lowest frequencies, depend on the mesh. The four-phonon rates are sampled at random, so the lifetime and share of a mode that is scattered mostly that way can be far off.", "Tunnelling between branches is in the conductivity, and is left out of the shares of the heat and of the medians.", "The heat capacity and the diffusivity too are the vibrations' alone.", "The supercells' electrons are smeared by 0.2 eV, which weakens any anomaly that comes from the Fermi surface.", "Wavevectors q are in the reciprocal axes of the conventional cell."], "caution": "Some of these results are doubtful; see the notes after them.", "values": {"conductivity_W_per_m_K": 4.4, "conductivity_by_axis_W_per_m_K": {"a": 5.7, "b": 4.9, "c": 2.5}, "principal_conductivities_W_per_m_K": [1.9, 4.8, 6.4], "isotopically_pure_conductivity_W_per_m_K": 4.4, "conductivity_in_100_nm_grains_W_per_m_K": 3.0, "conductivity_by_axis_within_one_100_nm_grain_W_per_m_K": {"a": 3.7, "b": 3.2, "c": 1.8}, "frequency_below_which_heat_is_carried_in_100_nm_grains_cm-1": {"50%": 58, "90%": 146}, "percent_of_heat_by_the_lowest_three_branches_in_100_nm_grains": 66, "lattice_thermal_diffusivity_mm2_per_s": 2.3, "isochoric_heat_capacity_MJ_per_m3_K": 1.89, "heat_carriers": {"median_free_path_nm": 28, "median_speed_km_per_s": 2.2, "median_lifetime_ps": 13, "percent_of_heat_capacity_that_carries_half_the_heat": 1.5}, "heat_carriers_along_the_best_direction": {"median_speed_km_per_s": 1.8, "median_lifetime_ps": 11, "percent_of_heat_capacity_that_carries_half_the_heat": 1.2}, "heat_carriers_along_the_worst_direction": {"median_speed_km_per_s": 1.3, "median_lifetime_ps": 16, "percent_of_heat_capacity_that_carries_half_the_heat": 0.49}, "frequency_below_which_heat_is_carried_cm-1": {"50%": 47, "90%": 126}, "percent_of_heat_by_frequency_cm-1": {"0 to 20": 16, "20 to 40": 26, "40 to 60": 24, "60 to 80": 16, "80 to 100": 3, "100 to 120": 3, "120 to 140": 4, "140 to 160": 2, "160 to 180": 1, "over 180": 4}, "percent_of_heat_by_branch": {"1": 17, "2": 39, "3": 19, "4": 8, "5": 2, "6": 8, "7 to 12": 7}, "modes_that_carry_the_most_heat": [{"branch": 2, "at": "q = (1/17, −1/17, 0)", "equivalent_wavevectors": 2, "frequency_cm-1": 14, "speed_km_per_s": 2.5, "lifetime_ps": 410, "percent_of_heat": 3.1}, {"branch": 2, "at": "q = (1/17, 0, 0)", "equivalent_wavevectors": 2, "frequency_cm-1": 14, "speed_km_per_s": 2.5, "lifetime_ps": 330, "percent_of_heat": 2.5}, {"branch": 3, "at": "q = (0, 1/17, 0)", "equivalent_wavevectors": 2, "frequency_cm-1": 27, "speed_km_per_s": 4.8, "lifetime_ps": 57, "percent_of_heat": 1.5}, {"branch": 2, "at": "q = (0, 1/17, 0)", "equivalent_wavevectors": 2, "frequency_cm-1": 15, "speed_km_per_s": 2.5, "lifetime_ps": 200, "percent_of_heat": 1.4}, {"branch": 3, "at": "q = (1/17, −1/17, 0)", "equivalent_wavevectors": 2, "frequency_cm-1": 26, "speed_km_per_s": 4.7, "lifetime_ps": 55, "percent_of_heat": 1.4}, {"branch": 3, "at": "q = (1/17, 0, 0)", "equivalent_wavevectors": 2, "frequency_cm-1": 28, "speed_km_per_s": 5.0, "lifetime_ps": 46, "percent_of_heat": 1.4}, {"branch": 3, "at": "q = (1/17, 0, −1/13)", "equivalent_wavevectors": 2, "frequency_cm-1": 27, "speed_km_per_s": 4.8, "lifetime_ps": 37, "percent_of_heat": 0.9}, {"branch": 1, "at": "q = (1/17, 0, 0)", "equivalent_wavevectors": 2, "frequency_cm-1": 10, "speed_km_per_s": 2.6, "lifetime_ps": 100, "percent_of_heat": 0.8}], "heat_capacity_weighted_anharmonic_linewidth_percent_of_frequency": 3.3, "cubic_forces_at_classical_thermal_displacements_percent_of_harmonic": 22, "four_phonon_percent_of_heat_carrying_phonons_scattering": 23, "tunnelling_percent_of_conductivity": 2}, "measured": ["Measured on ZnAs (Pbca): thermal conductivity 2 W/(m K) (295 K, total conductivity measured at 2-400 K)."], "structure": {"cell": {"a": 4.184, "b": 4.19, "c": 5.823, "alpha": 107.08, "beta": 91.12, "gamma": 119.58}, "sites": [["Zn", "2i", 0.2217, 0.0644, 0.2072], ["As", "2i", 0.0949, 0.5572, 0.72]], "relaxed_in": "r²SCAN", "starting_structure": "a calculated one from the Alexandria database"}, "ground_state": {"method": "r²SCAN", "program": "dft", "energy_above_hull_meV_per_atom": 46, "magnetic_order": "none"}, "notes_on_the_results": {"notes": ["The direction of the lowest principal value lies 7° from the normal to a and b.", "The conductivity would be 39% higher without four-phonon scattering, and 3% lower in the relaxation-time approximation.", "Our own correction for the longest sound waves, which phono3py's mesh samples poorly, gives 10% of the conductivity.", "The grains' walls are taken to scatter every phonon. The conductivity in grains includes 0.10 W/(m K) of tunnelling, which was calculated again with the walls' scattering added to the modes' widths. The values by axis within one grain include tunnelling.", "By the fitted force constants, the lowest optical mode at Γ is 42 cm⁻¹, with 54% of its kinetic energy on Zn and 46% on As; and the lowest mode of the waves that double the cell, at q = (0, 0, 1/2), is 29 cm⁻¹, with 51% of its kinetic energy on As and 49% on Zn. Under 40 cm⁻¹ the fit can be off by tens of cm⁻¹, and can hide a weak instability. A mode can be low because its atoms are heavy, so these shares needn't show which atom is held most loosely.", "A separate calculation of its harmonic spectrum, by frozen waves, found no imaginary mode at its own wavevectors.", "The remaining notes are on the crystal's structure and ground state.", "Another structure of this formula, a measured one (COD 4340532) in space group Pbca, lies 22 meV per atom below the crystal."]}, "run_times": {"this_property": ["Drawing of randomly displaced supercells: 1 s on 4 vCPUs (AMD EPYC).", "r²SCAN single point, 230 runs: from 6 s (16 atoms, 60 k-points) to 1.7 min (32 atoms, 100 k-points) on 16 vCPUs, summing to 78 min.", "r²SCAN single point, 24 runs (16 atoms): from 12 s (36 k-points) to 31 s (48 k-points) on 4 vCPUs, summing to 8.1 min.", "phono3py and FourPhonon, phonon Boltzmann transport with three-phonon scattering and randomly sampled four-phonon processes, after a fit of force constants to given forces (4 atoms, 3,757 three-phonon q-points): 16 min on 16 vCPUs (AMD EPYC).", "Together these used 26 vCPU-hours."]}}